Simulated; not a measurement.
{"formula": "SrAg2S2", "space_group": "P-3m1", "property": "elastic stiffness", "method": {"name": "r²SCAN, from the stresses under strains of about 1% with the atoms relaxed, at 0 K", "program": "our DFT code", "known_error": "In our tests of r²SCAN on semiconductors and insulators without moments, the bulk modulus was typically 6% from the measured one (167 crystals), and the shear modulus 4%, mostly too high (57)."}, "notes": ["The constants are the independent ones, in Voigt's notation, with x along a and y in the plane of a and b.", "The first three moduli are a polycrystal's, as Hill's means of Reuss's and Voigt's bounds, and they give the sound speeds and the Debye temperature. The hydrostatic bulk modulus is a single crystal's, in the limit of zero pressure. The minimum conductivity is Cahill's estimate of what vibrations alone would carry in the same solid fully disordered, at high temperature, and isn't the crystal's.", "An elastically stable crystal can still have unstable vibrations.", "The remaining notes are on the crystal's structure and ground state.", "r²SCAN puts Cu's and Ag's filled d levels too high, so such a compound's gap is typically 0.6 to 1.1 eV too narrow, and can close."], "structure": {"cell": {"a": 4.282, "c": 7.02}, "sites": [["Ag", "2d", "1/3", "2/3", 0.379], ["Sr", "1a", 0, 0, 0], ["S", "2d", "1/3", "2/3", 0.7603]], "relaxed_in": "r²SCAN", "starting_structure": "a calculated one from the Alexandria database"}, "values": {"bulk_modulus_GPa": 60.6, "shear_modulus_GPa": 25.4, "young_modulus_GPa": 66.9, "poisson_ratio": 0.32, "elastically_stable": true, "elastic_constants_GPa": {"C11": 99.1, "C12": 42.7, "C13": 41.6, "C33": 95.6, "C44": 22.8, "C14": 5.0}, "density_g_per_cm3": 5.47, "hydrostatic_bulk_modulus_GPa": 60.6, "bulk_modulus_bounds_GPa": [60.6, 60.6], "shear_modulus_bounds_GPa": [24.9, 26.0], "universal_anisotropy_index": 0.21, "bulk_over_shear_modulus": 2.38, "young_moduli_along_x_y_z_GPa": [71.6, 71.6, 71.2], "linear_compressibilities_along_x_y_z_per_TPa": [5.35, 5.35, 5.8], "longitudinal_sound_speed_km_per_s": 4.15, "transverse_sound_speed_km_per_s": 2.16, "mean_sound_speed_km_per_s": 2.41, "debye_temperature_K": 255, "minimum_lattice_thermal_conductivity_W_per_m_K": 0.59}, "ground_state": {"method": "r²SCAN", "program": "our DFT code", "energy_above_hull_meV_per_atom": 2, "magnetic_order": "none"}, "repeats": [{"of": "small strains", "report": ["VASP relaxed and strained the crystal again, in r²SCAN.", "Elastic constants in GPa (atoms relaxed under strains of about 1%, x along a and y in the plane of a and b): C₁₁ = 98.7, C₁₂ = 42.3, C₁₃ = 41.3, C₃₃ = 95.6, C₄₄ = 22.7, C₁₄ = 5.0.", "A polycrystal, by Hill's mean: bulk modulus 60.3 GPa, shear modulus 25.4 GPa, Young's modulus 66.8 GPa, Poisson's ratio 0.32."], "run_times": {"this_calculation": ["The learned potential PET-OMat, finite-difference Hessian to precondition DFT's relaxation, 5 runs (5 atoms): 8 to 10 s each on 4 vCPUs (AMD EPYC), summing to 44 s."]}}], "run_times": {"this_property": ["Our DFT code, r²SCAN relaxation in a fixed cell for the elastic constants, 5 runs (5 atoms, 196 k-points): from 7 s (1 step) to 18 s (4 steps) on 4 vCPUs (AMD EPYC), summing to 69 s."]}}